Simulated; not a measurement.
{"formula": "SrPtCu", "space_group": "Imma", "property": "Bader charges", "method": {"name": "r²SCAN, with Bader's analysis of the density", "program": "our DFT code", "known_error": "In our tests on over 100 crystals, our DFT code's and VASP's mean charges of an element differed by 0.01 e in the median, and by about 0.3 e at most, in perchlorates, where our DFT code's match a calculation with all the electrons."}, "notes": ["A Bader charge is not an oxidation state: in a salt it's usually smaller, and in an alloy it also counts how the atoms share the space.", "Our own script averages the atoms' charges, and gives any maximum of the density on a bond between two like atoms of a non-metal or metalloid to those atoms.", "Electrons between the atoms, as in an electride, count as an atom's unless the density has a maximum there.", "The values leave out spin–orbit coupling."], "structure": {"cell": {"a": 5.294, "b": 5.679, "c": 7.621}, "sites": [["Sr", "4e", 0, 0.25, 0.6253], ["Pt", "4a", 0, 0, 0], ["Cu", "4c", 0.25, 0.25, 0.25]], "relaxed_in": "r²SCAN", "starting_structure": "a calculated one from the Alexandria database"}, "values": {"mean_charges_e": {"Sr": 1.3, "Pt": -1.13, "Cu": -0.16}, "mean_basin_volumes_Å3": {"Sr": 17.1, "Pt": 24.3, "Cu": 15.9}}, "ground_state": {"method": "r²SCAN", "program": "our DFT code", "energy_above_hull_meV_per_atom": 52, "magnetic_order": "none"}, "run_times": {"this_property": ["Our DFT code, r²SCAN single point with Bader charges (6 atoms, 800 k-points): 16 s on 4 vCPUs (AMD EPYC)."]}}